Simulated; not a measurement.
{"formula": "La2WTe6O18", "space_group": "P3c1", "property": "band gap under pressure", "method": {"name": "r²SCAN+rVV10, from cells of slightly less and more volume with the shape and atoms relaxed, at 0 K", "program": "dft", "known_error": "In our tests of r²SCAN on nine mostly stiff crystals without moments, the gap's dE/d ln V was on average 1.0 eV from the measured one and its dE/dP 7 meV per GPa, though a soft crystal's error per GPa can be many times that."}, "notes": ["Its molecules, chains or layers are only weakly bound to one another, so the modulus, and any slope per GPa, is rough.", "The slopes leave out spin–orbit coupling, which can change them.", "The remaining notes are on the crystal's structure and ground state.", "The gap in r²SCAN+rVV10 is typically 20 to 30% too narrow, by our tests."], "caution": "Some of these results are doubtful; see the notes after them.", "values": {"gap_slope_with_pressure_meV_per_GPa": -17.5, "gap_slope_with_log_volume_eV": 1.0, "least_direct_gap_slope_with_log_volume_eV": 0.93, "hydrostatic_bulk_modulus_GPa": 57.4}, "structure": {"cell": {"a": 6.794, "c": 20.144}, "sites": [["La", "2a", 0, 0, 0], ["La", "2b", "1/3", "2/3", 0.0136], ["W", "2c", "2/3", "1/3", 0.0349], ["Te", "6d", 0.0307, 0.3339, 0.1717], ["Te", "6d", 0.0344, 0.3324, 0.8416], ["O", "2a", 0, 0, 0.3497], ["O", "2b", "1/3", "2/3", 0.1544], ["O", "2c", "2/3", "1/3", 0.1243], ["O", "6d", 0.0482, 0.2979, 0.0803], ["O", "6d", 0.0918, 0.4295, 0.3166], ["O", "6d", 0.0949, 0.3624, 0.9316], ["O", "6d", 0.2414, 0.0044, 0.6953], ["O", "6d", 0.4228, 0.0848, 0.5044]], "relaxed_in": "r²SCAN+rVV10", "starting_structure": "a calculated one from the Alexandria database"}, "ground_state": {"method": "r²SCAN+rVV10", "program": "dft", "energy_above_hull_meV_per_atom": 3, "band_gap_eV": 2.98, "band_gap_with_spin_orbit_eV": 2.94, "magnetic_order": "none"}, "notes_on_the_results": {"notes": ["With 2% less and more volume (steps of 0.02 in ln V), and the shape and atoms relaxed, the pressure changes by +1.26 and −1.04 GPa, which is a bulk modulus of 57.4 GPa. Each 1% of volume changes a by 0.25% and c by 0.51%.", "The r²SCAN+rVV10 gap changes by −20 meV when squeezed and by +20 meV when stretched, so dE/d ln V is 1.00 eV and dE/dP is −17.5 meV per GPa.", "The least direct gap changes by −19 meV when squeezed and by +18 meV when stretched, so its dE/d ln V is 0.93 eV and its dE/dP is −16.3 meV per GPa.", "A slope of under 1 eV in the volume is within the method's error, so even its sign is unsure."]}, "run_times": {"this_property": ["r²SCAN+rVV10 relaxation in a fixed cell, 5 runs (54 atoms, 72 k-points): from 49 s (1 step) to 4.5 min (7 steps) on 16 vCPUs, summing to 9.6 min.", "r²SCAN+rVV10 single point with band energies, 3 runs (54 atoms, 36 k-points, bands at 14 k-points): 16 to 57 s each on 16 vCPUs, summing to 89 s.", "Together these used 3.0 vCPU-hours."]}}